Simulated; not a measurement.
{"formula": "YPd4Au3O12", "space_group": "Im-3", "property": "optical response and colour of a metal", "method": {"name": "r²SCAN", "program": "dft", "known_error": "In our tests on 21 metals, its reflectance near 633 nm missed the measured one by 4 percentage points in the median, but by 19 to 28 in copper, TiN and AuAl₂, and in an earlier test by 38 in VN."}, "notes": ["The spectrum is that of independent particles, without local fields or spin–orbit coupling. The free electrons' damping isn't calculated, but taken as 0.1 eV. The transitions between bands are smeared by 0.1 eV, and their lifetimes, which would smooth peaks and dips, are left out.", "A reflectance is a flat surface's at normal incidence, and the colour is that of its mirror reflection in daylight. They and ε are means over polarisations. The film is free-standing and has that mean ε, and the sunlight is AM1.5G. The sphere is far smaller than the wavelength, and a value for a range is a mean over photon energy.", "The lowest plasmon is taken as the first energy at which ε₁ rises through zero with an ε₂ under 2, or under 5 if that zero is sharp."], "structure": {"cell": {"a": 7.707}, "sites": [["Y", "2a", 0, 0, 0], ["Pd", "8c", 0.25, 0.25, 0.25], ["Au", "6b", 0, 0.5, 0.5], ["O", "24g", 0, 0.1646, 0.2948]], "relaxed_in": "r²SCAN", "starting_structure": "a calculated one from the Open Quantum Materials Database"}, "values": {"unscreened_plasma_energy_of_free_electrons_eV": 3.38, "lowest_plasmon_eV": null, "interband_onset_eV": null, "reflectance_percent": {"450 nm": 30, "550 nm": 35, "633 nm": 32, "650 nm": 33}, "permittivity_at_633_nm": {"ε1": 5.0, "ε2": 8.1}, "interband_ε2": {"0.5 eV": 20, "0.75 eV": 11, "1 eV": 6.2, "1.25 eV": 3.6, "1.5 eV": 5.7, "2 eV": 7.7, "3 eV": 6.6, "5 eV": 4.8}, "colour_CIELAB": {"L*": 65, "a*": -7, "b*": 4, "C*": 8}, "sunlight_absorbed_by_an_opaque_piece_percent": 60, "daylight_through_a_10_nm_film_percent": 44, "absorption_of_a_small_sphere_in_water_um2_per_um3": {"400 to 700 nm": 17, "700 to 1350 nm": 13}, "mean_interband_ε2_from_800_to_2500_nm": 7.6}, "ground_state": {"method": "r²SCAN", "program": "dft", "energy_above_hull_meV_per_atom": 50, "magnetic_order": "none"}, "notes_on_the_results": {"notes": ["The mean ε₁ first rises through zero at 1.23 eV, but with an ε₂ of 4.2 that is too damped to count as a plasmon. With such a loss a zero counts only if its width is under a fifth of its energy, and this one's width is 0.29 eV, which depends on the assumed damping. The mean ε has no plasmon up to 24 eV.", "Up to 8 eV, the mean ε₂ of the transitions between bands has a local peak of 10 at 2.4 eV. It is already over 1 at 0.3 eV, the lowest energy that is looked at, so no onset is given.", "Between 0.5 and 5 eV, a small sphere of it in water absorbs with its most prominent peak at 1.15 eV, where its cross-section for each volume is 28 μm² per μm³ and ε is −2.8 + 4.4i. By 5 eV that cross-section has risen further, to 67. The sphere's plasmon needs ε₁ near −3.5 and a small ε₂."]}, "run_times": {"this_property": ["r²SCAN single point with independent-particle optics (20 atoms, 256 k-points, 209 bands, k·p interpolation between the k-points): 3.1 min on 4 vCPUs (Intel Xeon)."]}}